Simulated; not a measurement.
{"formula": "CsTmCdTe3", "space_group": "Cmcm", "property": "relaxed structure and ground state", "method": {"name": "r²SCAN+D4", "program": "our DFT code", "in_general": "The crystal is relaxed with density functional theory in our DFT code, a plane-wave PAW code, using r²SCAN+D4, with spin. That is r²SCAN, a meta-GGA functional, with the D4 correction for dispersion forces. DFT starts from a learned potential's guess (PET-MAD or PET-OMat) where that lies near the starting structure, and from the starting structure too where the guess goes far. A few collinear magnetic orders are tried wherever a moment survives, and the relaxation keeps the starting symmetry unless such an order lowers it. All this is at 0 K, for perfectly ordered crystals, without zero-point energy, spin–orbit coupling or a Hubbard U. D4 adds an attraction between pairs of atoms, whose strength goes by their elements, their numbers of neighbours and their estimated charges, and a term for triples. For many elements the pairs' strength can change abruptly with the number of neighbours, which put steps of up to 40 meV per atom in the energies of their measured crystals as we scaled the cells. Such steps turned up with Be, Na, Mg, K, Ca, Cr, Mn, Fe, Co, Ni, Rb, Sr, Tc, Ru, Pd, In, Sn, Cs, Ba, Eu, Re, Os, Tl and Pb, though seldom with some of them. Smaller ones, of up to about 7 meV per atom, also turned up with some of the other elements, most often Mo and W.", "caveats": ["Tm's empty 4f level may really lie below the conduction band, and narrow the gap.", "Holding 4f in the core leaves false steps in formation energy. Beyond La's own error against measurement, our sesquioxides in plain r²SCAN are bound too weakly by 0.4 eV for each Pr, 0.25 for Nd and 0.1 for Sm, and too strongly by up to 0.1 for Tb to Er and 0.2 for Tm.", "The steps are smaller in alloys. The energy above competing phases mostly cancels these steps. A frozen 4f shell overstates the lanthanides' contraction. In our r²SCAN tests against measured cells, insulators' volumes were typically 2% too large with Pr or Nd and 1 to 2% too small with Dy to Tm, against 0.5% too large with Y, La or Lu.", "Spin–orbit coupling, which is left out, may narrow this gap. In our tests on 257 tellurides, pooled over methods from PBE and r²SCAN to hybrids and G₀W₀, it took 0.2 eV off the gap in the median, and up to 0.6.", "Our PAW files hold the 4f electrons of Tm in the core, as those of a trivalent ion, so its 4f moments and levels are left out unless a method treats that shell by name."]}, "notes": ["Tm is calculated as trivalent, with its 4f electrons held in the core, so their moment and levels are left out. Its PAW file is pslibrary's, regenerated by Quantum ESPRESSO 7.5's atomic code with an added f projector that was set by agreement with VASP.", "Holding 4f in the core leaves false steps in formation energy. Beyond La's own error against measurement, our sesquioxides in plain r²SCAN are bound too weakly by 0.4 eV for each Pr, 0.25 for Nd and 0.1 for Sm, and too strongly by up to 0.1 for Tb to Er and 0.2 for Tm. Gd's and Lu's, with 4f in the valence, are 0.15 and 0.2 too weak on that scale. The steps are smaller in alloys. The energy above competing phases mostly cancels these steps. A frozen 4f shell overstates the lanthanides' contraction. In our r²SCAN tests against measured cells, insulators' volumes were typically 2% too large with Pr or Nd and 1 to 2% too small with Dy to Tm, against 0.5% too large with Y, La or Lu. Tm's empty 4f level may really lie below the conduction band, and narrow the gap.", "The dispersion term of r²SCAN+D4 can change abruptly with an atom's number of neighbours. As we scaled measured crystals' cells, this put steps of up to 5 meV per atom in the energies of some with Cs. We didn't check this crystal or its elements' references for such a step. One could make its cell and energy wrong."], "structure": {"cell": {"a": 4.47, "b": 16.929, "c": 11.727}, "sites": [["Cs", "4c", 0, 0.2509, 0.25], ["Tm", "4a", 0, 0, 0], ["Cd", "4c", 0, 0.5408, 0.25], ["Te", "4c", 0, 0.9366, 0.25], ["Te", "8f", 0, 0.3783, 0.5435]], "relaxed_in": "r²SCAN+D4", "starting_structure": "a measured one from the Crystallography Open Database", "before_relaxation": {"space_group": "Cmcm", "cell": {"a": 4.457, "b": 16.824, "c": 11.696}, "sites": [["Cs", "4c", 0, 0.2519, 0.25], ["Tm", "4a", 0, 0, 0], ["Cd", "4c", 0, 0.5409, 0.25], ["Te", "4c", 0, 0.9363, 0.25], ["Te", "8f", 0, 0.3774, 0.5439]]}}, "values": {"volume_Å3_per_atom": 36.97, "density_g_per_cm3": 5.97, "formation_energy_eV_per_atom": -1.273, "band_gap_eV": 1.91, "least_direct_gap_eV": 1.94, "magnetic_order_without_4f_moments": "none"}, "measured": ["Measured at an unlisted temperature: a = 4.457 Å, b = 16.824 Å and c = 11.696 Å (Liu et al., Inorganic Chemistry, 2008; COD 4304180). The relaxed volume is 1.2% larger. In the measured cell, the relaxed fractional coordinates put every atom within 0.02 Å of its measured place."], "notes_on_the_results": {"notes": ["Relaxed CsTmCdTe₃: space group Cmcm, 12 atoms in the primitive cell, 36.97 Å³ per atom, 5.97 g/cm³", "Neighbours: Cs has 8 Te (2 at 3.86, 4 at 3.96 and 2 at 4.06 Å). Tm has 6 Te (4 at 3.08 and 2 at 3.12 Å) [TmTe₆ octahedron, angles 86 to 94°]. Cd has 4 Te (2 at 2.78 and 2 at 2.85 Å) [CdTe₄ tetrahedron, angles 103 to 121°]. Te1 has 2 Cd at 2.85 Å, 2 Tm at 3.12 Å and 2 Cs at 3.86 Å. Te2 has 1 Cd at 2.78 Å, 2 Tm at 3.08 Å and 3 Cs (2 at 3.96 and 1 at 4.06 Å). The shortest Tm–Cd distance is 3.75 Å.", "Formation energy: −1.273 eV per atom, from bcc Cs (space group Im-3m), hcp Tm (space group P6_3/mmc, with weak ferromagnetic 5d moments in r²SCAN+D4), hcp Cd (space group P6_3/mmc) and trigonal Te (space group P3_121).", "Magnetism: no moments survive from a start with parallel spins. Tm's 4f moment is left out, since its 4f electrons are held in the core.", "Band gap (r²SCAN+D4): 1.91 eV, indirect, from Γ to the zone-boundary point k = (0, 1, 0). The least direct gap is 1.94 eV, at Γ. Spin–orbit coupling, which is left out, may narrow this gap. In our tests on 257 tellurides, pooled over methods from PBE and r²SCAN to hybrids and G₀W₀, it took 0.2 eV off the gap in the median, and up to 0.6. Here k is in the reciprocal axes of the conventional cell."]}, "run_times": {"this_calculation": ["Our DFT code, r²SCAN+D4 single point (12 atoms, 24 k-points, spin-polarised): 42 s on 4 vCPUs (Intel Xeon).", "Our DFT code, r²SCAN+D4 relaxation (12 atoms, 24 k-points, 7 steps): 92 s on 4 vCPUs (Intel Xeon).", "Our DFT code, r²SCAN+D4 relaxation (12 atoms, 120 k-points, 2 steps): 14 s on 16 vCPUs (Intel Xeon).", "Our DFT code, r²SCAN+D4 single point with band energies (12 atoms, 24 k-points, bands at 48 k-points): 8 s on 16 vCPUs (AMD EPYC).", "Our DFT code, r²SCAN+D4 single point with band energies (12 atoms, 24 k-points, bands at 8 k-points): 11 s on 4 vCPUs (AMD EPYC).", "Together these used 16 vCPU-minutes."]}}